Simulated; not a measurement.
{"formula": "Cs2KNbBr6", "space_group": "C2/m", "property": "relaxed structure and formation energy", "method": {"name": "r²SCAN+rVV10", "program": "dft"}, "notes": ["A learned potential took the relaxation's first steps, and DFT finished it. No distortion of lower symmetry was looked for, except any that an order of spins or orbitals brings, so the crystal may be unstable against one.", "The hull is built from a list of measured and predicted phases of these elements, in the same method. Most of those were relaxed by a learned potential and then loosely by DFT, which in a few left the potential's cell as it was.", "In our tests the cohesive energies of 22 transition metals missed by 0.4 eV per atom on average, and a compound carries its elements' errors in proportion.", "A label such as Br1 counts that element's sites, in the structure's order.", "The formation energy is relative to bcc Cs, bcc K, bcc Nb and solid Br₂.", "Our list of phases has no other structure of this formula, so none was compared.", "Without a U, the gap in r²SCAN+rVV10 of a compound with moments on an open d shell can be several times too narrow.", "r²SCAN+rVV10 can choose the wrong magnetic order, or give one to a crystal that really has none."], "caution": "Some of these results are doubtful; see the notes after them.", "values": {"formation_energy_eV_per_atom": -1.649, "energy_above_hull_meV_per_atom": 46, "cohesive_energy_eV_per_atom": 3.46, "band_gap_eV": 0.43, "gap_is_direct": false, "least_direct_gap_eV": 0.6, "density_g_per_cm3": 3.99, "volume_Å3_per_atom": 36.49, "magnetic_order": "ferromagnetic", "kind_of_order_is_decided_in_this_method": false, "net_moment_μB_per_formula_unit": 2.0, "dimensions_of_bonding": 3, "is_polar": false, "nearest_neighbours_Å": {"Nb–Br": 2.64, "K–Br": 3.08, "Cs–Br": 3.66}, "neighbours": {"Cs": "11 Br at 3.66 to 4.38 Å [1 more Br at 4.60 Å]", "K": "6 Br (2 at 3.08 and 4 at 3.10 Å) [KBr₆ octahedron, angles 84 to 96°]", "Nb": "6 Br at 2.64 Å [NbBr₆ octahedron]", "Br1": "1 Nb at 2.64 Å, 1 K at 3.08 Å and 3 Cs (1 at 3.66 and 2 at 3.96 Å)", "Br2": "1 Nb at 2.64 Å, 1 K at 3.10 Å and 4 Cs at 3.73 to 4.38 Å"}, "lowest_mixture_of_other_formulas": [{"formula": "Cs3Nb2Br9", "space_group": "P6_3/mmc", "share_of_atoms": 0.7, "formation_energy_eV_per_atom": -1.562, "structure_is_by_analogy": true}, {"formula": "KBr", "space_group": "Fm-3m", "share_of_atoms": 0.2, "formation_energy_eV_per_atom": -1.979, "structure_is_from": "the Materials Project"}, {"formula": "CsBr", "space_group": "Pm-3m", "share_of_atoms": 0.1, "formation_energy_eV_per_atom": -2.06, "structure_is_from": "the Materials Project"}], "energy_above_that_mixture_meV_per_atom": 46}, "structure": {"cell": {"a": 13.817, "b": 7.853, "c": 8.242, "beta": 125.31}, "sites": [["Cs", "4i", 0.2474, 0, 0.7487], ["K", "2a", 0, 0, 0], ["Nb", "2d", 0, 0.5, 0.5], ["Br", "4i", 0.2707, 0, 0.2142], ["Br", "8j", 0.0317, 0.2639, 0.3067]], "relaxed_in": "r²SCAN+rVV10", "before_relaxation": {"source": "a calculated one from the Open Quantum Materials Database", "space_group": "Fm-3m", "cell": {"a": 11.599}, "sites": [["Cs", "8c", 0.25, 0.25, 0.25], ["K", "4a", 0, 0, 0], ["Nb", "4b", 0.5, 0.5, 0.5], ["Br", "24e", 0.2712, 0, 0]]}}, "notes_on_the_results": {"notes": ["Opposed spins lay about as low or lower in the rougher runs, and that order may not have been relaxed in the structure by which parallel spins then gained, so the kind of order isn't decided.", "The crystal's relaxation began in space group Fm-3m with 10 atoms in the primitive cell, and didn't keep that symmetry.", "The band gap is indirect, from the zone-boundary point k = (1, 0, 0) to Γ. Both edges of the gap belong to the majority spin. The least direct gap within one spin lies at the zone-boundary point k = (0, 0, 0.5). Here k is in the reciprocal axes of the conventional cell."], "on_the_method": {"known_error": "On compounds with a large volume per atom in our tests, it missed measured formation enthalpies by 0.06 eV per atom and volumes by 1.7% on average. Its competing phases and elements may have used any of our builds. Put on one zero, their energies agreed within 0.13 meV per atom in nine of ten, but about one magnetic run in fifty ended in another state."}}, "run_times": {"relaxation_and_ground_state": ["The learned potential PET-MAD, first guess at the structure, which DFT may not use (10 atoms): 11 s on 4 vCPUs (AMD EPYC).", "r²SCAN+rVV10 single point, 5 runs (10 atoms): from 9 s (4×4×4 k-mesh, light settings) to 22 s (4×4×4 k-mesh, spin-polarised, light settings) on 4 vCPUs (Intel Xeon), summing to 72 s.", "r²SCAN+rVV10 single point, 6 runs (spin-polarised): from 10 s (20 atoms, 32 k-points, light settings) to 62 s (40 atoms, 16 k-points, light settings) on 16 vCPUs (Intel Xeon), summing to 2.6 min.", "r²SCAN+rVV10 relaxation, 8 runs (spin-polarised): from 13 s (10 atoms, 6×6×6 k-mesh, 2 steps) to 4.8 min (40 atoms, 64 k-points, 4 steps) on 16 vCPUs (Intel Xeon), summing to 14 min.", "r²SCAN+rVV10 single point, 2 runs (10 atoms, 4×4×4 k-mesh, spin-polarised, light settings): 38 to 41 s each on 4 vCPUs (Intel Xeon).", "r²SCAN+rVV10 single point with band energies, 3 runs (10 atoms, 120 k-points, spin-polarised): from 18 s (bands at 26 k-points) to 34 s (bands at 74 k-points) on 16 vCPUs (Intel Xeon), summing to 85 s.", "Together these used 4.9 vCPU-hours."]}}